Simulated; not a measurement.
{"formula": "SrNp4O12", "space_group": "C2/m", "property": "orbital make-up of the electronic states", "method": {"name": "r²SCAN+U (U = 1 eV on Np), with Löwdin's projections of the states", "program": "dft", "known_error": "We haven't tested it with a U on an f shell, and without a U another choice of orbitals often changes a share by 10 to 60% of itself, and typically moves a centre by 0.1 eV, or by 0.3 for an early metal's d and 0.7 for a metal's p."}, "notes": ["The DFT code projects the states on free atoms' orbitals, made orthogonal by Löwdin's method, and our own script averages over energy, so counts and shares are approximate.", "A shell's centre is the mean energy of the middle 80% of its filled states, over all its element's atoms, and its marks are the means around their 10% and 90% points. Its count includes its share of the bonds, so a formally empty shell has one too.", "What a shell has below the lowest energy that is counted, as in the 2s bands of N, O and F, is left out, so its count can be short.", "Energies are from the valence-band top, and states are counted down to −12 eV. A shell may have gaps between its marks, so its centre is a mean and needn't be a level. Weight in a distant band can pull a mark far out, and the centre too.", "The U lowers the filled states of the shell that it acts on and raises the empty ones, so these figures depend on its size.", "In reality the 5f states of Np are much changed by spin–orbit coupling and by correlation, which are left out, so their figures are only a rough guide.", "The shares of the highest filled and the lowest empty state are means over any states that are degenerate with them. Those within 0.3 eV can differ, since a flatter band nearby can outweigh that state.", "The rest of the states lies in shells that aren't named, such as most elements' outer s, or in no orbital, as between the atoms. Most metals' empty p shells aren't projected on, so their neighbours' counts and shares take in part of that weight.", "The empty d shell of Sr is projected on for the shares, and not for the counts.", "The d shells of Sr and Np are wide enough to take in part of the neighbours' states, so their weight in the filled states can be too high.", "The remaining notes are on the crystal's structure and ground state.", "The ground state's moments on neptunium are the spins alone, without the orbital moments that spin–orbit coupling brings. The real moments on neptunium, and their order, may be quite different, or they may vanish.", "With spin–orbit coupling a gap in r²SCAN+U is usually too narrow, so it needn't be nearer the real one than the gap without.", "r²SCAN+U can choose the wrong magnetic order, or give one to a crystal that really has none.", "With a U, an order of the f orbitals can distort a crystal far more than it really does."], "caution": "The crystal's structure or ground state is in some doubt; see the notes after the results.", "structure": {"cell": {"a": 11.598, "b": 8.344, "c": 8.295, "beta": 133.31}, "sites": [["Sr", "2a", 0, 0, 0], ["Np", "4e", 0.25, 0.25, 0], ["Np", "4f", 0.25, 0.25, 0.5], ["O", "4i", 0.2176, 0, 0.4289], ["O", "4i", 0.2379, 0, 0.0277], ["O", "8j", 0.0253, 0.2495, 0.8154], ["O", "8j", 0.231, 0.2298, 0.7203]], "relaxed_in": "r²SCAN+U (U = 1 eV on Np)", "starting_structure": "a calculated one from the Alexandria database"}, "values": {"filled_shells": {"Np 6d": {"electrons_per_atom": 1.5, "centre_eV": -3.85, "lower_mark_eV": -4.9, "upper_mark_eV": -2.4}, "Np 5f": {"electrons_per_atom": 3.6, "centre_eV": -1.94, "lower_mark_eV": -3.6, "upper_mark_eV": -0.3}, "O 2p": {"electrons_per_atom": 4.5, "centre_eV": -2.92, "lower_mark_eV": -4.5, "upper_mark_eV": -1.4}}, "shares_within_0.3_eV_of_the_valence_band_top_percent": {"Np 5f": 72, "O 2p": 25, "Np 6d": 1, "the rest": 2}, "shares_within_0.3_eV_of_the_conduction_band_bottom_percent": {"Np 5f": 90, "O 2p": 7, "Np 6d": 1, "the rest": 2}, "shares_of_the_highest_filled_state_percent": {"Np 5f": 66, "O 2p": 31, "Np 6d": 1, "the rest": 2}, "shares_of_the_lowest_empty_state_percent": {"Np 5f": 91, "O 2p": 4, "Sr 4d": 1, "the rest": 3}}, "ground_state": {"method": "r²SCAN+U", "program": "dft", "energy_above_hull_meV_per_atom": 74, "magnetic_order": "antiferromagnetic"}, "notes_on_the_results": {"notes": ["The remaining notes are on the crystal's structure and ground state.", "The crystal's relaxation began in space group I4/mmm with 17 atoms in the primitive cell, and didn't keep that symmetry.", "The electrons with a U may settle in several states, and this is the lowest that a search found in this cell."]}, "run_times": {"this_property": ["r²SCAN+U single point with density of states, 2 runs (17 atoms, 5×5×5 k-mesh, 10×10×10 k-mesh for the density of states, spin-polarised): 4.8 to 5.2 min each on 16 vCPUs (Intel Xeon).", "Of these, the runs added for the analysis of the shells (methods run: r²SCAN+U) used 76 vCPU-minutes.", "Of these, the runs added for the analysis of the band edges (methods run: r²SCAN+U) used 84 vCPU-minutes.", "A calculation may also rest on runs that weren't added for it."]}}